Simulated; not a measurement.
{"formula": "TiCo3Zn2", "space_group": "Cmmm", "property": "orbital make-up of the electronic states", "method": {"name": "r²SCAN, with Löwdin's projections of the states", "program": "our DFT code", "known_error": "In our tests on 61 crystals, our DFT code and VASP agreed within 0.05 eV on a centre and 1 point on a share nine times in ten, but another choice of orbitals often changes a share by 10 to 60% of itself, and typically moves a centre by 0.1 eV, or by 0.3 for an early metal's d and 0.7 for a metal's p."}, "notes": ["Our DFT code projects the states on free atoms' orbitals, made orthogonal by Löwdin's method, and our own script averages over energy, so counts and shares are approximate.", "A shell's centre is the mean energy of the middle 80% of its filled states, over all its element's atoms, and its marks are the means around their 10% and 90% points. Its count includes its share of the bonds, so a formally empty shell has one too.", "In our tests against measurement (in arXiv:1505.05245 and arXiv:2007.11150), r²SCAN put the d states of Zn and Cd 1.6 to 3.2 eV too high.", "Energies are from the Fermi level, and states are counted down to −12 eV, or −17 for Ti 3d and Zn 3d. A shell may have gaps between its marks, so its centre is a mean and needn't be a level. Weight in a distant band can pull a mark far out, and the centre too.", "Densities of states are of both spins, and are converged to about 5%, except beside narrow peaks and in dips. Those at the Fermi level are averaged over about 0.1 eV, so beside a steep edge they take in its tail.", "The rest of the states lies in shells that aren't named, such as most elements' outer s, or in no orbital, as between the atoms. Most metals' empty p shells aren't projected on, so their neighbours' counts and shares take in part of that weight.", "The remaining notes are on the crystal's structure and ground state.", "r²SCAN puts the magnetic metals Cr, Fe and Co too low in energy beside many of their compounds, so one that has been made can seem unstable, most of all where that element is among its competing phases.", "r²SCAN can give a metal moments that are too large, or that the real one lacks, and can choose the wrong order."], "caution": "The crystal's structure or ground state is in some doubt; see the notes after the results.", "structure": {"cell": {"a": 4.131, "b": 12.398, "c": 5.697}, "sites": [["Ti", "4i", 0, 0.1617, 0], ["Co", "4k", 0, 0, 0.2582], ["Co", "8n", 0, 0.3324, 0.2487], ["Zn", "2b", 0.5, 0, 0], ["Zn", "2c", 0.5, 0, 0.5], ["Zn", "4j", 0, 0.1693, 0.5]], "relaxed_in": "r²SCAN", "starting_structure": "a calculated one from the Alexandria database"}, "values": {"filled_shells": {"Ti 3d": {"electrons_per_atom": 3.0, "centre_eV": -2.12, "lower_mark_eV": -4.3, "upper_mark_eV": -0.7}, "Co 3d": {"electrons_per_atom": 8.0, "centre_eV": -1.91, "lower_mark_eV": -3.5, "upper_mark_eV": -0.7}, "Zn 3d": {"electrons_per_atom": 9.9, "centre_eV": -7.16, "lower_mark_eV": -7.5, "upper_mark_eV": -6.6}}, "states_at_the_fermi_level_per_eV_per_atom": 0.29, "mean_states_per_eV_per_atom_in_ranges_from_the_fermi_level": {"−1.5 to 0 eV": 1.3, "−0.3 to 0 eV": 0.41, "0 to 0.3 eV": 0.32, "0 to 1.5 eV": 0.53}, "shares_at_the_fermi_level_percent": {"Co 3d": 62, "Ti 3d": 13, "Zn 3d": 2, "the rest": 23}, "states_at_the_fermi_level_per_eV_per_atom_of_its_element": {"Ti 3d": 0.23, "Co 3d": 0.36, "Zn 3d": 0.015}}, "ground_state": {"method": "r²SCAN", "program": "our DFT code", "energy_above_hull_meV_per_atom": 53, "magnetic_order": "antiferromagnetic"}, "notes_on_the_results": {"notes": ["Within 1.5 eV of the Fermi level the density of states, per eV and atom and averaged over about 0.1 eV, is highest (1.73) at −1.10 eV. Within 1.5 eV of the Fermi level it is lowest (0.27) at +0.40 eV.", "The remaining notes are on the crystal's structure and ground state.", "In its magnetic order, a distortion strains the crystal by up to 2.1% and shifts atoms by up to 0.01 Å, which is averaged out in the structure that is given."]}, "run_times": {"this_property": ["Our DFT code, r²SCAN single point with density of states (24 atoms, 6×6×6 k-mesh, 1,100-point k-mesh for the density of states, spin-polarised): 7.3 min on 16 vCPUs (AMD EPYC)."]}}